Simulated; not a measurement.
{"formula": "K5V3F14", "space_group": "Cccm", "property": "electric field gradients and quadrupole couplings", "method": {"name": "r²SCAN+U (U = 1 eV on V)", "program": "dft", "known_error": "In our tests on 74 crystals, none a known magnet or with a U, 83 quadrupole couplings lay typically 10% from the measured ones, but small ones can be far off, and in four salts with nearly degenerate d orbitals Fe's Mössbauer splittings were mostly 1.6 to 3 times too large."}, "notes": ["The gradients are for atoms at rest. Vzz is the tensor's principal value of largest size. A coupling is the size of eQVzz/h, for the isotope's tabulated quadrupole moment Q (Stone, IAEA, INDC(NDS)-0833, 2021). A site's number counts its element's sites in the structure's order.", "The gradients are those of the magnetic state, whose order, uneven filling of the orbitals or slight distortion can give a site a gradient or an asymmetry that the structure's symmetry forbids. Where it makes a site's atoms differ, the largest is given. An NQR line leaves out the hyperfine field of that order, which would split it.", "The remaining notes are on the crystal's structure and ground state.", "The crystal's structure is within 0.1 Å of space group P4/mnc.", "In our tests on five chlorides and bromides, the gap in r²SCAN with a U was up to 1.5 eV too narrow. We have tested no fluoride, whose gap may be several eV too narrow.", "r²SCAN+U can choose the wrong magnetic order, or give one to a crystal that really has none.", "With a U, an order of the d orbitals can distort a crystal far more than it really does."], "caution": "The crystal's structure or ground state is in some doubt; see the notes after the results.", "values": {"sites": {"K1": {"Vzz_1e21_V_per_m2": 1.93, "asymmetry": 0.06, "isotope": "39K", "quadrupole_coupling_size_MHz": 2.81, "highest_NQR_line_MHz": 1.41}, "K2": {"Vzz_1e21_V_per_m2": 2.57, "asymmetry": 0.58, "isotope": "39K", "quadrupole_coupling_size_MHz": 3.74, "highest_NQR_line_MHz": 1.97}, "K3": {"Vzz_1e21_V_per_m2": 2.8, "asymmetry": 0.46, "isotope": "39K", "quadrupole_coupling_size_MHz": 4.08, "highest_NQR_line_MHz": 2.11}, "V1": {"Vzz_1e21_V_per_m2": -7.73, "asymmetry": 0.13, "Vzz_axis": "towards a neighbouring F", "isotope": "51V", "quadrupole_coupling_size_MHz": 9.72, "highest_NQR_line_MHz": 2.08}, "V2": {"Vzz_1e21_V_per_m2": -6.02, "asymmetry": 0.19, "Vzz_axis": "towards a neighbouring F", "isotope": "51V", "quadrupole_coupling_size_MHz": 7.57, "highest_NQR_line_MHz": 1.62}, "V3": {"Vzz_1e21_V_per_m2": -9.78, "asymmetry": 0.35, "Vzz_axis": "towards a neighbouring F", "isotope": "51V", "quadrupole_coupling_size_MHz": 12.3, "highest_NQR_line_MHz": 2.6}, "F1": {"Vzz_1e21_V_per_m2": 5.67, "asymmetry": 0.62}, "F2": {"Vzz_1e21_V_per_m2": 8.9, "asymmetry": 0.19}, "F3": {"Vzz_1e21_V_per_m2": 8.99, "asymmetry": 0.12}, "F4": {"Vzz_1e21_V_per_m2": 5.72, "asymmetry": 0.61}, "F5": {"Vzz_1e21_V_per_m2": 5.82, "asymmetry": 0.59}}}, "structure": {"cell": {"a": 10.7, "b": 10.734, "c": 11.714}, "sites": [["K", "4e", 0.25, 0.25, 0], ["K", "8g", 0.2117, 0, 0.25], ["K", "8h", 0, 0.2869, 0.25], ["V", "4c", 0, 0, 0], ["V", "4d", 0, 0.5, 0], ["V", "4f", 0.25, 0.75, 0], ["F", "8k", 0.25, 0.25, 0.3354], ["F", "8l", 0.0882, 0.6675, 0], ["F", "8l", 0.1682, 0.9168, 0], ["F", "16m", 0.0622, 0.1117, 0.1142], ["F", "16m", 0.1103, 0.4363, 0.114]], "relaxed_in": "r²SCAN+U (U = 1 eV on V)", "starting_structure": "a calculated one from the Materials Project"}, "ground_state": {"method": "r²SCAN+U", "program": "dft", "energy_above_hull_meV_per_atom": 0, "magnetic_order": "antiferromagnetic", "kind_of_order_is_decided_in_this_method": false}, "notes_on_the_results": {"notes": ["By Löwdin's projections, V1's d orbitals hold 3.09 electrons, and dxy + dx²−y² − (dxz + dyz)/2 − dz² is −0.73, with z along the axis of Vzz; V2's d orbitals hold 3.09 electrons, and dxy + dx²−y² − (dxz + dyz)/2 − dz² is −0.70, with z along the axis of Vzz; V3's d orbitals hold 3.07 electrons, and dxy + dx²−y² − (dxz + dyz)/2 − dz² is −0.74, with z along the axis of Vzz. These counts move charge from anions to cations, so they compare only between sites with like neighbours, and to about 0.03 electron. A positive imbalance makes Vzz more positive, but uneven p orbitals, which aren't counted, often outweigh it.", "The remaining notes are on the crystal's structure and ground state.", "The crystal's relaxation began in space group P4/mnc with 44 atoms in the primitive cell, and didn't keep that symmetry.", "The magnetic order is undecided, since the lowest states are too close to rank with confidence.", "The electrons with a U may settle in several states, and this is the lowest that a search found in this cell."]}, "run_times": {"this_property": ["r²SCAN+U single point with electric field gradients (44 atoms, 72 k-points, spin-polarised): 95 s on 16 vCPUs (AMD EPYC).", "r²SCAN+U single point (44 atoms, 72 k-points, spin-polarised): 2.6 min on 16 vCPUs (AMD EPYC).", "Together these used 67 vCPU-minutes."]}}